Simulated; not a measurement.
{"formula": "CaLaY2In4", "space_group": "R-3m", "property": "relaxed structure and formation energy", "method": {"name": "r²SCAN", "program": "dft", "known_error": "On alloys and other crystals with few anions or none in our tests, it missed measured formation enthalpies by 0.05 eV per atom and volumes by 1.5% on average. Its competing phases and elements may have used any of our builds. Put on one zero, their energies agreed within 0.13 meV per atom in nine of ten, but about one magnetic run in fifty ended in another state."}, "notes": ["A learned potential took the relaxation's first steps, and DFT finished it. No distortion of lower symmetry was looked for, except any that an order of spins or orbitals brings, so the crystal may be unstable against one.", "The hull is built from a list of measured and predicted phases of these elements, in the same method. Most of those were relaxed by a learned potential and then loosely by DFT, which in a few left the potential's cell as it was.", "In our tests the cohesive energies of 22 transition metals missed by 0.4 eV per atom on average, and a compound carries its elements' errors in proportion.", "The states at the Fermi level are averaged over about 0.1 eV.", "A label such as In1 counts that element's sites, in the structure's order.", "Our list of phases has no other structure of this formula, so none was compared."], "structure": {"cell": {"a": 5.404, "c": 26.688}, "sites": [["Ca", "3a", 0, 0, 0], ["La", "3b", 0, 0, 0.5], ["Y", "6c", 0, 0, 0.252], ["In", "6c", 0, 0, 0.1238], ["In", "6c", 0, 0, 0.3736]], "relaxed_in": "r²SCAN", "before_relaxation": {"source": "a calculated one from the Alexandria database", "space_group": "R-3m", "cell": {"a": 5.41, "c": 26.771}, "sites": [["Ca", "3a", 0, 0, 0], ["La", "3b", 0, 0, 0.5], ["Y", "6c", 0, 0, 0.2519], ["In", "6c", 0, 0, 0.1239], ["In", "6c", 0, 0, 0.3738]]}}, "values": {"formation_energy_eV_per_atom": -0.596, "energy_above_hull_meV_per_atom": 30, "cohesive_energy_eV_per_atom": 3.58, "band_gap_eV": 0.0, "states_at_fermi_level_per_eV_per_atom": 0.47, "unenhanced_sommerfeld_coefficient_mJ_per_K2_per_mol_of_atoms": 1.12, "density_g_per_cm3": 6.02, "volume_Å3_per_atom": 28.13, "magnetic_order": "none", "dimensions_of_bonding": 3, "is_polar": false, "nearest_neighbours_Å": {"Y–In": 3.25, "Ca–In": 3.3, "La–In": 3.32}, "neighbours": {"Ca": "8 In at 3.30 Å and 6 Y at 3.80 Å", "La": "8 In (6 at 3.32 and 2 at 3.37 Å) and 6 Y at 3.86 Å", "Y": "8 In at 3.25 to 3.42 Å, 3 Ca at 3.80 Å and 3 La at 3.86 Å", "In1": "1 Ca at 3.30 Å, 4 Y (3 at 3.32 and 1 at 3.42 Å) and 3 La at 3.32 Å", "In2": "4 Y (1 at 3.25 and 3 at 3.31 Å), 3 Ca at 3.30 Å and 1 La at 3.37 Å"}, "shortest_distances_of_other_pairs_Å": {"In–In": 3.79}, "lowest_mixture_of_other_formulas": [{"formula": "La2Y3In4", "space_group": "P2_1/c", "share_of_atoms": 0.321, "formation_energy_eV_per_atom": -0.635, "structure_is_by_analogy": true}, {"formula": "YIn", "space_group": "Cmcm", "share_of_atoms": 0.286, "formation_energy_eV_per_atom": -0.621, "structure_is_by_analogy": true}, {"formula": "CaIn", "space_group": "I4/mmm", "share_of_atoms": 0.25, "formation_energy_eV_per_atom": -0.586, "structure_is_from": "the Materials Project"}, {"formula": "La3In5", "space_group": "Cmcm", "share_of_atoms": 0.143, "formation_energy_eV_per_atom": -0.686, "structure_is_by_analogy": true}], "energy_above_that_mixture_meV_per_atom": 30}, "notes_on_the_results": {"notes": ["The formation energy is relative to fcc Ca, double hcp La, hcp Y (ferromagnetic in r²SCAN, unlike the real metal; the moments lower that metal by about 40 meV per Y atom) and tetragonal In.", "The YIn in the mixture lies 17 meV per atom below a measured form, which is in space group Pm-3m (COD 1539397).", "No lower state came from starting with parallel or opposed spins."]}, "run_times": {"relaxation_and_ground_state": ["The learned potential PET-MAD, first guess at the structure, which DFT may not use (8 atoms): 12 s on 4 vCPUs (AMD EPYC).", "r²SCAN single point, 8 runs (8 atoms): from 6 s (200 k-points, light settings) to 22 s (196 k-points, spin-polarised, light settings) on 4 vCPUs (AMD EPYC), summing to 1.8 min.", "r²SCAN single point, 4 runs (16 atoms, spin-polarised, light settings): from 10 s (98 k-points) to 17 s (100 k-points) on 16 vCPUs (AMD EPYC), summing to 51 s.", "r²SCAN relaxation (8 atoms, 196 k-points, 4 steps): 12 s on 16 vCPUs (AMD EPYC).", "r²SCAN single point with band energies (8 atoms, 242 k-points, bands at 98 k-points): 9 s on 16 vCPUs (AMD EPYC).", "Together these used 27 vCPU-minutes."]}}